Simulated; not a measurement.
{"formula": "Tl4GeS4", "space_group": "Cc", "property": "piezoelectric response", "method": {"name": "r²SCAN+rVV10, from the Berry phases and stresses of strained cells, the Born charges and the vibrations at Γ, at 0 K, with the response to a field in r²SCAN", "program": "dft", "known_error": "In our tests of r²SCAN on three crystals like wurtzite, d₃₃ was 2 to 20% from the measured one, and a soft crystal's coefficients, or those whose electrons' and atoms' parts largely cancel, can be much further off."}, "notes": ["The coefficients are the independent ones of one domain, in Voigt's notation, with x along a and y in the plane of a and b. e is for a held strain, and d for a free crystal. Both change sign in the inverted crystal.", "The values leave out spin–orbit coupling.", "The remaining notes are on the crystal's structure and ground state.", "The gap in r²SCAN+rVV10 is typically 20 to 30% too narrow, by our tests.", "With spin–orbit coupling a gap in r²SCAN+rVV10 is usually too narrow, so it needn't be nearer the real one than the gap without."], "caution": "Some of these results are doubtful; see the notes after them.", "values": {"largest_longitudinal_e_C_per_m2": null, "largest_longitudinal_d_pC_per_N": null, "largest_shear_d_pC_per_N": null, "size_of_hydrostatic_d_pC_per_N": null, "largest_longitudinal_g_mV_m_per_N": null, "largest_thickness_coupling_k2_percent": null, "largest_shear_thickness_coupling_k2_percent": null, "largest_clamped_film_e31f_C_per_m2": null, "largest_harvesting_figure_GPa": null, "e_C_per_m2": null, "d_pC_per_N": null}, "structure": {"cell": {"a": 12.585, "b": 11.177, "c": 7.548, "beta": 112.21}, "sites": [["Tl", "4a", 0, 0.007, 0], ["Tl", "4a", 0.0919, 0.2939, 0.9849], ["Tl", "4a", 0.1627, 0.3714, 0.5048], ["Tl", "4a", 0.2978, 0.1136, 0.4102], ["Ge", "4a", 0.3719, 0.2121, 0.9559], ["S", "4a", 0.2009, 0.1444, 0.7662], ["S", "4a", 0.3459, 0.3602, 0.1311], ["S", "4a", 0.4582, 0.2812, 0.7704], ["S", "4a", 0.4701, 0.0606, 0.1367]], "relaxed_in": "r²SCAN+rVV10", "starting_structure": "a measured one from the Crystallography Open Database"}, "ground_state": {"method": "r²SCAN+rVV10", "program": "dft", "energy_above_hull_meV_per_atom": 0, "magnetic_order": "none"}, "notes_on_the_results": {"notes": ["The numbers that follow are only as calculated, and are too unsure to count as results. A small error in the forces would change the coefficients e by more than a quarter, mostly through the vibration at 18 cm⁻¹. That vibration's kinetic energy is 86% Tl and 11% S.", "Piezoelectric stress coefficients, with x along a and y in the plane of a and b: e₁₁ = 0.23, e₁₂ = −0.54, e₁₃ = −0.28, e₁₅ = 0.47, e₂₄ = 0.32, e₂₆ = 0.11, e₃₁ = 0.14, e₃₂ = −0.03, e₃₃ = −0.03 and e₃₅ = −0.15 C/m².", "Elastic constants, with the atoms free and no field: C₁₁ = 27.2, C₁₂ = 17.2, C₁₃ = 23.8, C₂₂ = 35.5, C₂₃ = 16.4, C₃₃ = 34.3, C₄₄ = 11.7, C₅₅ = 8.6, C₆₆ = 7.3, C₁₅ = −1.7, C₂₅ = 5.0, C₃₅ = 2.2 and C₄₆ = 2.2 GPa.", "The longitudinal e is largest in size along (x, y, z) = (−0.70, 0.00, 0.72), at +0.49 C/m². Of that, −0.16 comes from the electrons with the atoms held, and +0.65 from the atoms' shifts.", "The coupling k² of a plate's longitudinal thickness vibration is too unsure to count as a result, since a strain or a vibration is so soft that a small error in its stiffness would change it by more than a quarter. A shear thickness vibration's k² is too unsure to count as a result, since a small error in the forces would change it by more than a quarter.", "A clamped film's transverse coefficient e₃₁,f is too unsure to count as a result, since a small error in the forces would change it by more than a quarter.", "The strain coefficients d are too unsure to count one by one, since together they would change by more than a quarter with C₁₁, C₂₂, … C₆₆ each 1 GPa stiffer and the vibrations stiffer by their likely error. Most of that change comes from the vibrations, the lowest of which is at 18 cm⁻¹. So stiffened, the largest longitudinal d would be 34.9 pC/N, a plate's largest voltage coefficient g would be 124 mV m/N and the largest shear coefficient would be 57.7 pC/N. The hydrostatic coefficient is too unsure to count as a result, since a small error in the forces would change it by more than a quarter.", "Those oversensitive figures came out as follows: the longitudinal k² 2.6%, the shear k² 15.4%, e₃₁,f 1.13 C/m², e₃₁,f²/ε 3.4 GPa, the largest longitudinal d 124.2 pC/N, a plate's largest g 293.5 mV m/N, the largest shear coefficient 191.7 pC/N and the hydrostatic coefficient 12.4 pC/N.", "A run warned that its k-mesh is coarse for the Berry phase, since the states at two neighbouring points overlap by only 0.80. So e and the figures that follow from it may be off, by an amount that we haven't tested.", "The lowest vibration at Γ, at 18 cm⁻¹, is too near zero to tell whether the crystal would distort."]}, "run_times": {"this_property": ["r²SCAN+rVV10 finite-difference Γ-point phonons with their ground state (18 atoms, 36 k-points): 7.0 min on 16 vCPUs (Intel Xeon).", "r²SCAN DFPT permittivity and Born charges with their ground state (18 atoms, 36 k-points, further k-points of its own for the field's response): 29 s on 16 vCPUs (AMD EPYC).", "r²SCAN+rVV10 single point with Berry-phase polarisation, 5 runs (18 atoms, 36 k-points): 41 to 53 s each on 4 vCPUs (Intel Xeon), summing to 3.8 min.", "r²SCAN+rVV10 single point with Berry-phase polarisation, 4 runs (18 atoms, 36 k-points): 10 to 19 s each on 16 vCPUs, summing to 59 s.", "Together these used 2.5 vCPU-hours."]}}